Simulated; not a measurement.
{"formula": "LiBiPt2O4", "space_group": "P4/nmm", "property": "electric field gradients and quadrupole couplings", "method": {"name": "r²SCAN", "program": "dft", "known_error": "In our tests on 74 crystals, 83 quadrupole couplings of various elements lay typically 10% from the measured ones, and within 25% four times in five, though small ones can be far off."}, "notes": ["The gradients are for atoms at rest. Vzz is the tensor's principal value of largest size. A coupling is the size of eQVzz/h, for the isotope's tabulated quadrupole moment Q (Stone, IAEA, INDC(NDS)-0833, 2021, and for Bi arXiv:2503.19488). The gradients are calculated with harder PAW data than usual, which can change the gradients at elements other than Bi by about a tenth.", "Spin–orbit coupling is left out, which can move the gradients at and beside Bi and Pt. In our tests it moved some heavy elements' by next to nothing, and Bi's in Bi₂Se₃ by over half."], "caution": "The crystal's structure or ground state is in some doubt; see the notes after the results.", "structure": {"origin_choice": 2, "cell": {"a": 6.912, "c": 4.355}, "sites": [["Li", "2a", 0.75, 0.25, 0], ["Bi", "2c", 0.25, 0.25, 0.0351], ["Pt", "4e", 0, 0, 0.5], ["O", "8i", 0.25, 0.523, 0.7407]], "relaxed_in": "r²SCAN", "starting_structure": "a calculated one from the Open Quantum Materials Database"}, "values": {"sites": {"Li": {"Vzz_1e21_V_per_m2": -0.04, "asymmetry": 0.0, "isotope": "7Li", "quadrupole_coupling_size_MHz": 0.039, "highest_NQR_line_MHz": 0.02}, "Bi": {"Vzz_1e21_V_per_m2": -39.0, "asymmetry": 0.0, "Vzz_axis": "along c", "isotope": "209Bi", "quadrupole_coupling_size_MHz": 398, "highest_NQR_line_MHz": 66.3}, "Pt": {"Vzz_1e21_V_per_m2": null}, "O": {"Vzz_1e21_V_per_m2": -8.59, "asymmetry": 0.71, "isotope": "17O", "quadrupole_coupling_size_MHz": 5.32, "highest_NQR_line_MHz": 1.48}}}, "ground_state": {"method": "r²SCAN", "program": "dft", "energy_above_hull_meV_per_atom": 0, "magnetic_order": "none"}, "notes_on_the_results": {"notes": ["In 10²¹ V/m², Vzz comes out as +26.3 (asymmetry 0.36) at Pt. That isn't given as a value, since it's what is left of large parts that cancel, on which our codes have disagreed.", "By Löwdin's projections, Bi's p orbital along the axis of Vzz holds 0.75 electrons, and the two across it 0.60 each on average. These counts move charge from anions to cations, so they compare only between sites with like neighbours, and to about 0.03 electron. In our tests an imbalance of under 0.2 electron followed the gradient poorly.", "The remaining notes are on the crystal's structure and ground state.", "In r²SCAN, a gap as narrow as this crystal's is often half the real one, or less."]}, "run_times": {"this_property": ["r²SCAN single point with electric field gradients (16 atoms, 180 k-points, 800 eV cutoff): 38 s on 4 vCPUs (Intel Xeon).", "r²SCAN single point (16 atoms, 180 k-points): 35 s on 4 vCPUs (Intel Xeon).", "Together these used 4.9 vCPU-minutes."]}}